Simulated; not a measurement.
{"formula": "Sc5Ir4Si10", "space_group": "P4/mbm", "property": "orbital make-up of the electronic states", "method": {"name": "r²SCAN, with Löwdin's projections of the states", "program": "our DFT code", "known_error": "In our tests on 61 crystals, our DFT code and VASP agreed within 0.05 eV on a centre and 1 point on a share nine times in ten, but another choice of orbitals often changes a share by 10 to 60% of itself, and typically moves a centre by 0.1 eV, or by 0.3 for an early metal's d and 0.7 for a metal's p."}, "notes": ["Our DFT code projects the states on free atoms' orbitals, made orthogonal by Löwdin's method, and our own script averages over energy, so counts and shares are approximate.", "A shell's centre is the mean energy of the middle 80% of its filled states, over all its element's atoms, and its marks are the means around their 10% and 90% points. Its count includes its share of the bonds, so a formally empty shell has one too.", "Energies are from the Fermi level, and states are counted down to −12 eV, or −17 for Sc 3d and Si 3p. A shell may have gaps between its marks, so its centre is a mean and needn't be a level. Weight in a distant band can pull a mark far out, and the centre too.", "Densities of states are of both spins, and are converged to about 5%, except beside narrow peaks and in dips. Those at the Fermi level are averaged over about 0.1 eV, so beside a steep edge they take in its tail.", "The rest of the states lies in shells that aren't named, such as most elements' outer s, or in no orbital, as between the atoms. Most metals' empty p shells aren't projected on, so their neighbours' counts and shares take in part of that weight.", "The d shell of Sc is wide enough to take in part of the neighbours' states, so its weight in the filled states and at the Fermi level can be too high.", "These states are calculated without spin–orbit coupling, which would split Ir 5d."], "values": {"filled_shells": {"Sc 3d": {"electrons_per_atom": 1.9, "centre_eV": -2.44, "lower_mark_eV": -7.3, "upper_mark_eV": -0.4}, "Ir 5d": {"electrons_per_atom": 8.1, "centre_eV": -3.94, "lower_mark_eV": -6.2, "upper_mark_eV": -1.6}, "Si 3p": {"electrons_per_atom": 2.9, "centre_eV": -3.94, "lower_mark_eV": -8.0, "upper_mark_eV": -1.0}}, "states_at_the_fermi_level_per_eV_per_atom": 0.37, "mean_states_per_eV_per_atom_in_ranges_from_the_fermi_level": {"−1.5 to 0 eV": 0.44, "−0.3 to 0 eV": 0.37, "0 to 0.3 eV": 0.36, "0 to 1.5 eV": 0.35}, "shares_at_the_fermi_level_percent": {"Sc 3d": 40, "Si 3p": 31, "Ir 5d": 17, "the rest": 13}, "states_at_the_fermi_level_per_eV_per_atom_of_its_element": {"Sc 3d": 0.57, "Ir 5d": 0.29, "Si 3p": 0.22}}, "structure": {"cell": {"a": 12.344, "c": 4.082}, "sites": [["Sc", "2a", 0, 0, 0], ["Sc", "4h", 0.1165, 0.6165, 0.5], ["Sc", "4h", 0.3266, 0.8266, 0.5], ["Ir", "8i", 0.0194, 0.2462, 0], ["Si", "4g", 0.4339, 0.9339, 0], ["Si", "8i", 0.1656, 0.7996, 0], ["Si", "8j", 0.0062, 0.1517, 0.5]], "relaxed_in": "r²SCAN", "starting_structure": "a calculated one from the Materials Project"}, "ground_state": {"method": "r²SCAN", "program": "our DFT code", "energy_above_hull_meV_per_atom": 0, "magnetic_order": "none"}, "notes_on_the_results": {"notes": ["Within 1.5 eV of the Fermi level the density of states, per eV and atom and averaged over about 0.1 eV, is highest (0.70) at the upper end of that range. Within 1.5 eV of the Fermi level it is lowest (0.19) at +0.70 eV."]}, "run_times": {"this_property": ["Our DFT code, r²SCAN single point with density of states (38 atoms, 81 k-points, 576-point k-mesh for the density of states): 1.7 min on 16 vCPUs (AMD EPYC)."]}}